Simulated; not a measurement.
{"molecule": "SeCl3", "what": "The cross section and rate for the ionisation of selenium trichloride by electrons, with its polarisability, in the gas", "formula": "Cl3Se", "about": "Each species is calculated as one molecule in vacuum, in its lowest form found. Molecules are chosen to fill series, and some have never been made.", "series": ["The ions of MCl3, in the gas", "The ions of SeX3, in the gas", "The ions of SeClₙ, in the gas"], "method": {"structure": "The lowest form found of the neutral, a doublet, from starts that the learned potential OrbMol-v2 proposed. It was relaxed in ωB97X-D3(BJ), in PySCF.", "cross_section": "The binary-encounter-Bethe (BEB) model of Kim and Rudd (Phys. Rev. A 50, 3954), a formula with no fitted constant, on the binding and kinetic energies of Hartree–Fock orbitals from PySCF 2.15.1. Those are in def2-TZVP. The level with the largest share (93%) of the orbital that ωB97X-D3(BJ)'s ion lacks is moved to ωB97M-V's vertical ionisation energy, as is any that lies above that, and the others keep Hartree–Fock's energies, which are often too deep. The rates depend strongly on those levels, so they're rougher than the peak. It's the total over all the ions that a collision gives, but leaves out excitation followed by autoionisation. Orbitals of like energies are listed together. Atoms beyond Ne have that basis uncontracted, and SBKJC core potentials, after Huo and Kim (Chem. Phys. Lett. 319, 576). Ionisation from those cores is left out.", "on_G₀W₀'s_levels": "The same sum, on ωB97X-D3(BJ)'s orbitals in that basis, with their binding energies from PySCF's G₀W₀ (density-fitted, by analytic continuation), and with no level moved. Each estimates a band of the photoelectron spectrum, without spin–orbit coupling, though beyond about 20 eV a real band often breaks up into satellites. Levels that DFT puts deeper than 40 eV only keep DFT's energies, and are marked so. A level's make-up is Löwdin's, in the free atoms' orbitals. Each spin has levels of its own, which only roughly stand for the ion's multiplets.", "dipole_and_polarisability": "ωB97M-V without its VV10 term, in PySCF, with all electrons in x2c-TZVPPall and diffuse functions. The polarisability is the electronic part alone, from the dipole in small static fields."}, "checks_against_measurements": ["On 13 measured peak cross sections of main-group molecules (etchants, CO2 and halides of Si, Ga, Ge and Sn), BEB on Hartree–Fock's levels is off by a mean of 1.54 Å² (20.6%), and it misses the limits that were set beforehand (20% in values, 50% in their differences, and 85% of those with the right sign). Its mean signed error is -9.8%, and its largest is 3.71 Å². Its differences between related molecules are 38% off, and 10 of the 11 that are clearly not zero have the right sign. On those 13, BEB on G₀W₀'s levels is off by 22.7%, and misses the limits too. On 7 more (alcohols, oxides of nitrogen and C2H2), which are too few to judge, the two are off by 12.5% and 20.6%, or 16.1% and 19.5% with a rough value for SiMe4.", "The rates, and the cross sections away from the peak, aren't checked.", "On 240 measured photoelectron bands up to 20 eV, of 50 small closed-shell molecules with no metal (matched in order), G₀W₀ is off by a mean of 0.24 eV (1.6%) and at most 1.0 eV, which passes the limit of 3% that was set beforehand. On 58 measured first bands of closed shells, many with heavy atoms, G₀W₀ is off by a mean of 0.15 eV (1.3%) and at most 0.5 eV, which passes the limit of 3% that was set beforehand. Radicals' aren't checked.", "On 16 measured polarisabilities (of hydrides, halides, three metallocenes and OsO4), ωB97M-V is off by a mean of 0.31 Å³ (3.6%), which passes the limit of 6% that was set beforehand, as do its trends. It had no case like this one, so this counts as unchecked."], "vertical_ionisation_energy_eV": {"ωB97M-V": 9.53, "PBE0-D3(BJ)": 9.5, "r²SCAN-D4": 9.37, "B2GP-PLYP-D3(BJ)": 9.44, "CCSD(T)": 9.34}, "Hartree–Fock_orbitals_[binding_eV,kinetic_eV,electrons]": [[10.6, 25.8, 1, "moved to the ionisation energy"], [11.1, 23.5, 1], [11.9, 24.8, 1], [12.5, 23.8, 3], [12.6, 25.2, 1], [12.9, 23.2, 2], [13.3, 22.9, 1], [13.6, 23.6, 1], [14.0, 22.4, 1], [14.3, 22.4, 1], [14.9, 20.0, 1], [16.0, 18.3, 1], [16.2, 20.1, 2], [16.8, 20.2, 2], [24.2, 16.6, 1], [25.5, 16.8, 1], [29.4, 14.2, 2], [30.1, 14.7, 2], [32.6, 11.7, 2]], "BEB_cross_section_Å²": {"10 eV": 0.0386, "12 eV": 0.268, "15 eV": 1.62, "20 eV": 4.77, "30 eV": 8.93, "50 eV": 12.2, "70 eV": 12.8, "100 eV": 12.2, "200 eV": 9.4, "500 eV": 5.36, "1000 eV": 3.2}, "its_peak": {"eV": 69, "Å²": 12.8}, "BEB_rate_coefficient_for_Maxwellian_electrons_m³_per_s": {"kT = 2 eV": {"value": 2.4e-16, "with_the_methods'_highest_and_lowest_ionisation_energies": [2.4e-16, 2.6e-16]}, "kT = 3 eV": {"value": 2.3e-15, "with_the_methods'_highest_and_lowest_ionisation_energies": [2.3e-15, 2.3e-15]}, "kT = 5 eV": {"value": 1.6e-14, "with_the_methods'_highest_and_lowest_ionisation_energies": [1.6e-14, 1.6e-14]}, "kT = 10 eV": {"value": 8.9e-14, "with_the_methods'_highest_and_lowest_ionisation_energies": [8.9e-14, 8.9e-14]}}, "on_G₀W₀'s_levels": {"G₀W₀_levels_[binding_eV,kinetic_eV,electrons,make-up]": [[9.6, 26.0, 1, "56% Cl 3p, 39% Se 4p"], [10.9, 24.9, 1, "76% Cl 3p"], [11.2, 25.1, 1, "83% Cl 3p"], [11.6, 24.4, 3, "100% Cl 3p"], [11.9, 24.2, 2, "98% Cl 3p"], [12.1, 22.9, 2, "96% Cl 3p"], [12.5, 23.6, 1, "93% Cl 3p"], [13.1, 22.4, 2, "98% Cl 3p"], [13.9, 18.9, 1, "68% Cl 3p, 30% Se 4p"], [14.5, 17.8, 1, "51% Cl 3p, 46% Se 4p"], [15.4, 20.2, 3, "60% Cl 3p, 29% Se 4p"], [15.6, 20.8, 1, "58% Cl 3p, 33% Se 4p"], [21.6, 17.1, 1, "44% Cl 3s, 42% Se 4s"], [22.2, 17.3, 1, "48% Cl 3s, 40% Se 4s"], [25.1, 14.4, 3, "86% Cl 3s"], [25.4, 15.0, 1, "89% Cl 3s"], [27.8, 11.5, 2, "54% Cl 3s, 34% Se 4s"]], "BEB_cross_section_Å²": {"10 eV": 0.0287, "12 eV": 0.381, "15 eV": 2.37, "20 eV": 6.03, "30 eV": 10.7, "50 eV": 14.2, "70 eV": 14.6, "100 eV": 13.8, "200 eV": 10.5, "500 eV": 5.91, "1000 eV": 3.52}, "its_peak": {"eV": 66, "Å²": 14.6}, "BEB_rate_coefficient_for_Maxwellian_electrons_m³_per_s": {"kT = 2 eV": 3.4e-16, "kT = 3 eV": 3.1e-15, "kT = 5 eV": 2.1e-14, "kT = 10 eV": 1.1e-13}, "agreement": "Its first level, at 9.64 eV, is 1% above ωB97M-V's vertical ionisation energy. Its peak is 14% above that on Hartree–Fock's levels, and its rate at kT = 3 eV is 35% above theirs."}, "in_ωB97M-V": {"dipole_moment_D": 0.98, "mean_polarisability_Å³": 12.6}, "atoms_in_ωB97X-D3(BJ)_Å": "Se 0.000 0.000 0.000; Cl -1.249 -1.272 1.402; Cl -1.680 0.924 -0.908; Cl 1.323 1.830 -0.209", "run_times": ["ωB97X-D3(BJ) relaxations of a neutral species, with its vibrations, and its single points in four functionals and with spin–orbit coupling, and its ions at that structure, its Hartree–Fock orbitals and its dipole in small fields, in PySCF (4 atoms): 409 s on 4 vCPUs (Intel Xeon).", "ωB97X-D3(BJ) single points of a neutral and its cation, with the neutral's Hartree–Fock orbitals and G0W0 levels, in PySCF (4 atoms): 75 s on 4 vCPUs (Intel Xeon)."]}